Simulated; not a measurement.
{"step": "CHNC* → CH* + CN*", "face": "RuAl(110)", "about": "Part of a network of reactions for the thermal atomic layer deposition of RuAl on itself. The slab was cut from the crystal at rev-vdW-DF2's lattice (a = 2.993 Å), and is 6.3 Å thick, with its lowest 50% of atoms held and Al and Ru outermost. In rev-vdW-DF2 its surface energy is 42% above that of the lowest face that was tried, (100), at chemical potentials midway between those of the film's equilibria with its two neighbouring solids. In rev-vdW-DF2's tests of this slab with Cl, CO and an adatom, a finer k-mesh than the energies' moved an energy of adsorption by up to 0.007 eV (0.4%), a wider cell (where the site was the same) by 0.01 eV (0.6%), and more held layers by 0.05 eV (2.7%), where the percentages are of those energies' mean size. The clean slab has no moment in rev-vdW-DF2, but r²SCAN+rVV10 has a magnetic state that is 1 meV an atom lower, which isn't used.", "method": "Plane-wave PAW DFT in our DFT code. rev-vdW-DF2 made the structures and vibrations, from starts that learned potentials proposed, and r²SCAN+rVV10, optB88-vdW and RPBE are single points on those structures. optB88-vdW is close kin to rev-vdW-DF2, so their agreement shows little, and RPBE has no dispersion, so it binds large fragments too weakly. A star marks what is adsorbed. Each fragment is alone in its cell on a clean face, where a film that grows is crowded and rough. Energies are electronic, with no zero-point energy unless they say so. The slab is Al32Ru32, with its lowest 32 atoms held, in a cell of 1.01 nm² by 22.5 Å, with a dipole correction. Its k-mesh is 2×2 shifted for structures and 3×3 for energies, which are extrapolated from a Gaussian smearing of 0.2 eV. Each energy had a search for lower electronic states. rev-vdW-DF2's also tested for a magnet, and the other methods have spin only where it found one. Wavenumbers are with the slab held still, so by the reduced mass the stretch of a bond to one of its atoms is too low, by up to about half where that atom is much the lighter. Reactants and products are each at their lowest found, and apart, from runs that aren't among those timed here. Atoms count as bonded within 1.22 times the sum of their covalent radii plus 0.1 Å, and hollows of different stacking aren't told apart.", "search": "The learned potential PET-MAD began 18 scans and 40 guesses with the bonds half made, and refined the lowest, which it also tried at 24 other places. Another learned potential climbed from 32 copies of the lowest tops. DFT tried 4 of the lowest paths, and a lower one may exist. Moves between sites and conformers are taken to be faster than the step. One calculator jumped between all these structures, which is the likely cause of any warning on its trajectory's energy.", "known_errors": ["Against 15 barriers of small molecules on Ru, Rh, Ir and NiAl, derived from measurements (three are those of functionals that match molecular beams, one of them RPBE), the mean absolute error was 0.41 eV (46% of the mean size) in rev-vdW-DF2, 0.50 (55%) in r²SCAN+rVV10, 0.35 (39%) in optB88-vdW and 0.16 (18%) in RPBE. On average rev-vdW-DF2 put the 7 from the gas 0.56 eV (77%) too low, the 5 splittings on the surface 0.29 eV (31%) too low and the 3 recombinations 0.28 eV (22%) too high. In rev-vdW-DF2, 29 differences between them of over 0.2 eV (0.87 on average) were 58% off, and 86% had the right sign. So rev-vdW-DF2 missed our pass mark (0.2 eV and 25%, with differences under 50% off and 85% right in sign). RPBE met it. Trends between faces are barely tested. No measured case had a halogen, a precursor or a large ligand, or was on Mo or a silicide.", "A random 162 steps were searched again on PET-MAD alone, about three times as hard and from another seed. In rev-vdW-DF2 its top was over 0.1 eV lower (about 14% of a typical barrier) in 24, and that much higher in 11. Only 10 of the lower ones were converged saddles that lead to the products, and those were at most 0.5 eV lower.", "As a test of the program alone, VASP made r²SCAN+rVV10 single points on the same structures for 1099 steps of smaller fragments without spin. Its barriers differed from our DFT code's by a mean 0.004 eV (0.6% of their mean size), and by at most 0.03."], "outcome": "The top is a saddle that was converged on DFT's forces, with a negative curvature along its mode. DFT relaxations from its two sides gave the structures before and after it. Those could stop at 0.05 eV/Å, so either may be a shelf and no true minimum.", "top_above_the_reactants_eV": {"rev-vdW-DF2": 0.36, "r²SCAN+rVV10": 0.24, "optB88-vdW": 0.4, "RPBE": 0.48, "range": "0.24 eV, 65% of their mean size (0.16 eV without RPBE)"}, "reaction_energy_eV": {"rev-vdW-DF2": -0.97, "r²SCAN+rVV10": -1.2, "optB88-vdW": -0.92, "RPBE": -0.78, "range": "0.42 eV, 43% of their mean size (0.28 eV without RPBE)", "signs": "agree"}, "rates": {"about": "By transition-state theory, at kT/h over the highest in free energy of the top and the two sides, with no tunnelling, diffusion or count of equivalent paths. Where two fragments meet, a constant is per site, and is to be multiplied by both coverages. The adsorbate's atoms vibrate harmonically on a rigid slab, with imaginary modes and those under 50 cm⁻¹ raised to that, which understates the entropy of what is loosely bound.", "°C": [200, 300, 400], "forward": {"rev-vdW-DF2_zero_point_change_to_the_top_eV": -0.06, "rev-vdW-DF2_prefactor_over_the_top_at_300_°C_per_s": "4.8e+12", "log10_rate_constant_per_s": {"rev-vdW-DF2": [9.5, 10.1, 10.5], "r²SCAN+rVV10": [10.8, 11.2, 11.4], "optB88-vdW": [9.0, 9.7, 10.2], "RPBE": [8.2, 9.0, 9.6], "range": [2.6, 2.2, 1.8], "range_without_RPBE": [1.8, 1.5, 1.2]}}, "backward": {"rev-vdW-DF2_zero_point_change_to_the_top_eV": 0.0, "rev-vdW-DF2_prefactor_over_the_top_at_300_°C_per_s": "3.6e+12", "log10_rate_constant_per_s": {"rev-vdW-DF2": [-1.6, 0.9, 2.6], "r²SCAN+rVV10": [-2.7, 0.0, 1.8], "optB88-vdW": [-1.6, 0.9, 2.6], "RPBE": [-0.9, 1.4, 3.1], "range": [1.8, 1.4, 1.3], "range_without_RPBE": [1.1, 0.9, 0.8]}}}, "in_rev-vdW-DF2": {"apart": {"CHNC*": "C to 2 Al and 1 Ru; C to 1 Ru", "CH*": "C to 2 Al and 2 Ru", "CN*": "C to 2 Al and 1 Ru; N to 2 Al and 1 Ru"}, "along_the_path": {"before": {"eV_against_the_top_on_the_structures_mesh": -0.23, "parting_N2–C3_Å": 1.42, "bonded": "C to 2 Al and 1 Ru; N to 1 Al and 1 Ru; C to 1 Al and 2 Ru"}, "top": {"eV_against_the_top_on_the_structures_mesh": 0.0, "parting_N2–C3_Å": 1.76, "bonded": "C to 2 Al and 1 Ru; N to 1 Al and 1 Ru; C to 1 Al and 2 Ru"}, "after": {"eV_against_the_top_on_the_structures_mesh": -1.08, "parting_N2–C3_Å": 2.82, "bonded": "C to 2 Al and 1 Ru; N to 1 Al and 1 Ru; C to 1 Al and 2 Ru"}}, "at_the_top": {"bonds_to_the_slab_Å": {"C1–Ru(s)": [1.9], "C1–Al(s)": [2.17, 2.36], "N2–Ru(s)": [2.26], "N2–Al(s)": [2.47], "C3–Ru(s)": [1.98, 2.0], "C3–Al(s)": [2.53]}, "own_bonds_Å": {"C1–N2": 1.26, "N2–C3": 1.76, "C3–H4": 1.1}, "bader_charge_e": -1.35, "bader_charges_e": {"C1": 0.05, "N2": -1.14, "C3": -0.36, "H4": 0.1}, "work_function_eV": {"clean": 4.91, "with_it": 4.92}, "d_band_centre_of_the_bonded_atoms_when_clean_eV": -0.83, "largest_move_of_a_slab_atom_Å": 0.25, "wavenumbers_cm-1": "485i 191 233 324 408 470 512 550 687 1025 1463 2994", "structure_Å": "C1 0.00 0.00 1.35; N2 -0.86 0.81 1.80; C3 -1.21 2.48 1.42; H4 -1.49 2.80 2.44; Al(s) 0.50 1.49 -0.14; Al(s) -1.48 -1.16 -0.08; Ru(s) 1.10 -0.98 0.15; Ru(s) -2.26 1.39 0.12; Ru(s) -0.50 3.78 0.10"}}, "run_times": ["a search for a fragment's poses with the learned potential PET-MAD (68 atoms): 251 s on 16 vCPUs (AMD EPYC).", "a search for a step's saddles with the learned potential PET-MAD (68 atoms): 612 s on 16 vCPUs (Intel Xeon).", "rev-vdW-DF2 search for a saddle and its ends in our DFT code, with the learned potential PET-MAD choosing the steps, 2 runs (68 atoms): 337 to 564 s each on 16 vCPUs (AMD EPYC, Intel Xeon).", "rev-vdW-DF2 relaxation of a slab in our DFT code (64 atoms): 22 s on 16 vCPUs (AMD EPYC).", "rev-vdW-DF2 single point on a slab in our DFT code, with a search for lower electronic states, 3 runs (64 to 68 atoms): 40 to 566 s each on 16 vCPUs (Intel Xeon).", "r²SCAN+rVV10 single point on a slab in our DFT code, with a search for lower electronic states, 2 runs (64 to 68 atoms): 60 to 99 s each on 16 vCPUs (AMD EPYC).", "optB88-vdW single point on a slab in our DFT code, with a search for lower electronic states, 2 runs (64 to 68 atoms): 36 to 61 s each on 16 vCPUs (Intel Xeon).", "RPBE single point on a slab in our DFT code, with a search for lower electronic states, 2 runs (64 to 68 atoms): 22 to 26 s each on 16 vCPUs (AMD EPYC, Intel Xeon).", "searches for saddles and their ends with a learned potential, and not DFT (68 atoms): 6 s on one shared H100.", "rev-vdW-DF2 force constants of an adsorbate by finite differences in our DFT code (68 atoms): 239 s on 16 vCPUs (Intel Xeon)."]}